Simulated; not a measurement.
{"formula": "Sc4C7", "space_group": "P2_1/c", "property": "optical response and colour of a metal", "method": {"name": "r²SCAN", "program": "dft", "known_error": "In our tests on 21 metals, its reflectance near 633 nm missed the measured one by 4 percentage points in the median, but by 19 to 28 in copper, TiN and AuAl₂, and in an earlier test by 38 in VN."}, "notes": ["The spectrum is that of independent particles, without local fields or spin–orbit coupling. The free electrons' damping isn't calculated, but taken as 0.1 eV. The transitions between bands are smeared by 0.1 eV, and their lifetimes, which would smooth peaks and dips, are left out.", "A reflectance is a flat surface's at normal incidence, and the colour is that of its mirror reflection in daylight. They and ε are means over polarisations. The film is free-standing and has that mean ε, and the sunlight is AM1.5G. The sphere is far smaller than the wavelength, and a value for a range is a mean over photon energy."], "structure": {"cell": {"a": 3.435, "b": 13.122, "c": 6.017, "beta": 106.07}, "sites": [["Sc", "4e", 0.0676, 0.1548, 0.1598], ["Sc", "4e", 0.3634, 0.0528, 0.7395], ["C", "2a", 0, 0, 0], ["C", "4e", 0.2732, 0.6027, 0.0528], ["C", "4e", 0.3722, 0.7, 0.0428], ["C", "4e", 0.4652, 0.2093, 0.9237]], "relaxed_in": "r²SCAN", "starting_structure": "a guess, made by putting other elements into another crystal's structure, and relaxing or resizing it with learned potentials"}, "values": {"unscreened_plasma_energy_of_free_electrons_eV": null, "polarisation_of_plasmon_and_onset": "none, as they are those of the mean ε", "lowest_plasmon_eV": null, "interband_onset_eV": 0.5, "reflectance_percent": {"450 nm": 38, "550 nm": 42, "633 nm": 43, "650 nm": 43}, "permittivity_at_633_nm": {"ε1": 12, "ε2": 15}, "interband_ε2": {"0.5 eV": 1.0, "0.75 eV": 6.0, "1 eV": 5.7, "1.25 eV": 7.9, "1.5 eV": 10, "2 eV": 16, "3 eV": 9.4, "5 eV": 7.2}, "colour_CIELAB": {"L*": 71, "a*": -1, "b*": 5, "C*": 5}, "sunlight_absorbed_by_an_opaque_piece_percent": 60, "daylight_through_a_10_nm_film_percent": 31, "width_of_hyperbolic_range_eV": 0.0, "absorption_of_a_small_sphere_in_water_um2_per_um3": {"400 to 700 nm": 13, "700 to 1350 nm": 2.6}, "mean_interband_ε2_from_800_to_2500_nm": 6.4}, "ground_state": {"method": "r²SCAN", "program": "dft", "energy_above_hull_meV_per_atom": 33, "magnetic_order": "none"}, "notes_on_the_results": {"notes": ["In this method it is a semimetal, whose few free carriers depend on how the Fermi level is smeared. Their plasma energy comes out about 1.2 eV (1.6 along b, 1.2 at 50° from a and 0.5 at 34° from c), which is too rough to count as a value, and the plasmon gets none either.", "Up to 8 eV, the mean ε₂ of the transitions between bands has a local peak of 16 at 2.0 eV. It first reaches 1 at 0.50 eV.", "At 633 nm, by axis, ε is 10 + 9.3i at 48° from a, 12 + 25i along b and 13 + 12i at 31° from c. Depending on the polarisation, the reflectance runs from 36 to 52%, a contrast of 17 points by the unrounded values.", "The absorption of a small sphere of it in water has no strong, clear peak between 0.5 and 5 eV, but rises to 45 μm² per μm³ by 5 eV. The sphere's plasmon needs ε₁ near −3.5 and a small ε₂.", "From 5.33 eV to 6.72 eV, ε₁ is negative for one polarisation and positive for another, and that is the widest of several such stretches. But to count as hyperbolic it has to be larger in size than ε₂ in both, and no such range is 0.05 eV wide. Within that stretch it comes nearest at 6.00 eV, where ε is −1.3 + 6.3i along b and 1.7 + 5.8i nearly perpendicular to the ab plane."]}, "run_times": {"this_property": ["r²SCAN single point with independent-particle optics (22 atoms, 252 k-points, 124 empty bands): 58 min on 16 vCPUs (AMD EPYC)."]}}